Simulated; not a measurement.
{"formula": "MgH2", "space_group": "Pbcn", "property": "large polarons", "method": {"name": "r²SCAN, by Fröhlich's model and Feynman's solution of it, from the band masses, the Born charges and the vibrations at Γ", "program": "dft", "known_error": "In our tests on six simple semiconductors and halides, the electrons' coupling lay within 20% of the value that follows from measurements in five (listed by Devreese, arXiv:cond-mat/0004497) and was half of it in CuCl (whose measured phonon we took from memory), and holes, edges of d or f bands and compounds of Pb, Bi or Po weren't tested."}, "notes": ["Masses are in electron masses, at the polar phonons' energy from each band edge, and α is the Fröhlich coupling. The model leaves out short-range forces, which can trap a carrier whatever its α.", "Here k is in the reciprocal vectors of the cell that is given.", "The remaining notes are on the crystal's structure and ground state.", "The gap in r²SCAN is typically 20 to 30% too narrow, by our tests."], "structure": {"cell": {"a": 4.474, "b": 5.402, "c": 4.903}, "sites": [["Mg", "4c", 0, 0.1658, 0.25], ["H", "8d", 0.2281, 0.1099, 0.5804]], "relaxed_in": "r²SCAN", "starting_structure": "a calculated one from the Materials Project"}, "values": {"electron_frohlich_coupling": 1.27, "electron_polaron_binding_meV": 176, "electron_polaron_mass_m_e": 0.68, "hole_frohlich_coupling": 1.9, "hole_polaron_binding_meV": 266, "hole_polaron_mass_m_e": 1.7, "mean_longitudinal_polar_phonon_meV": 137}, "ground_state": {"method": "r²SCAN", "program": "dft", "energy_above_hull_meV_per_atom": 0, "magnetic_order": "none"}, "notes_on_the_results": {"notes": ["ε∞ is 3.71 and ε₀ is 9.89, and 1/ε∞ − 1/ε₀, as a mean over directions, is 0.169. The longitudinal polar modes that screen most lie between 87 and 174 meV.", "Electrons, at a point near k = (0.35, 0, 0): the conductivity mass is 0.53, and α uses ⟨√m⟩² = 0.55. Summed over the polar modes, α is 1.27, and with a mean phonon of 137 meV the length √(ħ/2mω) is 7.1 Å. The polaron is bound by 176 meV, and its mass is 0.68. Another valley at Γ, 0.14 eV further from the gap, is left out.", "Holes, at Γ: the conductivity mass is 1.2, and α uses ⟨√m⟩² = 1.2. Summed over the polar modes, α is 1.90, and with a mean phonon of 137 meV the length √(ħ/2mω) is 4.7 Å. That is only a few atomic spacings, so the model's values are rough. The polaron is bound by 266 meV, and its mass is 1.7. Another valley at a point near k = (0, 0.45, 0.29), 0.11 eV further from the gap, is left out."]}, "run_times": {"this_property": ["r²SCAN DFPT Γ-point phonons, permittivity and Born charges with their ground state (12 atoms, 96 k-points, further k-points of its own for the field's response): 22 s on 16 vCPUs (Intel Xeon).", "r²SCAN single point with band energies, 8 runs (12 atoms, 96 k-points): from 6 s (bands at 1 k-point) to 14 s (bands at 56 k-points) on 4 vCPUs (Intel Xeon), summing to 72 s.", "Together these used 11 vCPU-minutes."]}}